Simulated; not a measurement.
{"formula": "La2Co2In", "space_group": "Cmmm", "property": "magnetocrystalline anisotropy and orbital moments", "method": {"name": "r²SCAN with spin–orbit coupling, in the projected form, by second variation, summed by tetrahedra", "program": "dft", "known_error": "On 20 ferromagnetic metals in our tests, given their measured structures and orders, it had the measured easy direction for 16 and the anisotropy constant within a factor of two for 10, but another order can reverse its sign. r²SCAN has no unique form for spins that can tilt. On 60 random magnets with small cells, in the DFT code but with smearing, older PAW data and coarser k-meshes, the spin–orbit part in its multicollinear form, which we trust less, differed from the projected form's by a median of 21%, and had the other sign for 6. In the projected form, second variation came within 10% of self-consistent runs for 56 of the 58 of those that had both."}, "notes": ["The anisotropy is for 0 K, and includes the dipolar energy. We haven't tested the orbital moments against measurements.", "The remaining notes are on the crystal's structure and ground state.", "r²SCAN puts the magnetic metals Cr, Fe and Co too low in energy beside many of their compounds, so one that has been made can seem unstable, most of all where that element is among its competing phases.", "r²SCAN can give a metal moments that are too large, or that the real one lacks, and can choose the wrong order."], "caution": "Some of these results are doubtful; see the notes after them.", "values": {"anisotropy_constant_MJ_per_m3": 0.011, "anisotropy_energy_meV_per_magnetic_atom": 0.0043, "hard_axis": "b", "direction_is_clear_of_the_k_point_error": false, "orbital_moments_μB": {"spins along c": {"Co": 0.074, "In": 0.002}, "spins along a": {"Co": 0.078, "In": 0.001}}}, "structure": {"cell": {"a": 3.961, "b": 14.374, "c": 4.223}, "sites": [["La", "4i", 0, 0.1338, 0], ["Co", "4j", 0, 0.2878, 0.5], ["In", "2c", 0.5, 0, 0.5]], "relaxed_in": "r²SCAN", "starting_structure": "a calculated one from the Alexandria database"}, "ground_state": {"method": "r²SCAN", "program": "dft", "energy_above_hull_meV_per_atom": 61, "magnetic_order": "antiferromagnetic"}, "notes_on_the_results": {"notes": ["In the calculated order, spins are parallel out to 3.96 Å, and opposed in all of the Co–Co pairs at 4.22 Å and in all at 4.79 Å. The real crystal's pattern can be another.", "Spin–orbit coupling is added to the collinear state by second variation. In r²SCAN the spin moments within atomic spheres are Co ±1.62, In ±0.05 μB.", "The easiest direction comes out as c. Spins along a cost 0.0043 meV per magnetic atom more, and along b, the hardest, 0.3686. The barrier between the first two is K = 0.011 MJ/m³, to within about 0.016 from the k-points and how they are summed. K is too near its error, so which direction is easier isn't settled.", "In meV per magnetic atom, the energy along a less that along c is made of +0.041 from spin–orbit coupling in second variation with smearing, −0.006 from removing the smearing and −0.031 from the dipolar fields between the atoms (without a sample's shape). Half the change in each element's spin–orbit energy is La +0.153, Co −0.047, In −0.067. That splits what two elements cause together equally between them, and would add up to the first part if second order were exact.", "Orbital moments are means over a site's atoms, projected on orthogonalised (Löwdin) atomic orbitals, in second variation, and positive where parallel to the atom's spin.", "The elements' parts nearly cancel, so second variation may be far off a self-consistent result.", "The dipolar part is summed over the spin density of the run without spin–orbit coupling. It leaves out each atom's field on itself, taking an atom to be all the points that lie nearest to it. With touching spheres as the atoms, it would be −0.0356 meV per magnetic atom, in place of −0.0315.", "In its projected form, r²SCAN sees the spin density only along the direction that is being tested, so a tilt of the spins away from that direction has no exchange field.", "The finest k-mesh has 1,800 points. The directions' energies are summed on it by tetrahedra, which have no smearing but converge more slowly with the k-mesh. The density, the spin and orbital moments and the elements' shares have a Gaussian smearing of 0.1 eV. The PAW data and the cutoff, of 561 eV, are the defaults of the DFT code.", "The remaining notes are on the crystal's structure and ground state.", "Learned potentials relaxed some other structures of this formula and put them higher, and DFT didn't calculate them, so one may still be lower."]}, "run_times": {"this_property": ["r²SCAN single point (10 atoms, 225 k-points, spin-polarised): 38 s on 4 vCPUs (Intel Xeon).", "NumPy and SciPy, dipolar sum over the spin density: 7 s on 4 vCPUs (Intel Xeon).", "r²SCAN single point with force-theorem magnetic anisotropy, continued from the converged state (10 atoms, 225 k-points, 1,800-point k-mesh for the non-self-consistent bands, spin-polarised): 9.7 min on 4 vCPUs (Intel Xeon).", "Together these used 42 vCPU-minutes."]}}